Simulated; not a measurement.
{"formula": "SiC", "space_group": "F-43m", "property": "relaxed structure and ground state", "method": {"name": "AM05", "program": "VASP 6.6.1", "in_general": "The crystal is relaxed with density functional theory in VASP, a plane-wave PAW code, using AM05, a GGA functional, with spin. DFT starts from a learned potential's guess (PET-MAD or PET-OMat) where that lies near the starting structure, and from the starting structure too where the guess goes far. A few collinear magnetic orders are tried wherever a moment survives, and the relaxation keeps the starting symmetry unless such an order lowers it. All this is at 0 K, for perfectly ordered crystals, without zero-point energy, spin–orbit coupling, a Hubbard U or long-range dispersion forces. VASP gives the energies, forces and stresses, and our own optimiser moves the atoms and the cell, with the stress corrected for the finite cutoff."}, "values": {"volume_Å3_per_atom": 10.34, "density_g_per_cm3": 3.22, "band_gap_eV": 1.23, "least_direct_gap_eV": 4.44, "magnetic_order": "none"}, "structure": {"cell": {"a": 4.356}, "sites": [["Si", "4a", 0, 0, 0], ["C", "4c", 0.25, 0.25, 0.25]], "relaxed_in": "AM05", "starting_structure": "a measured one from the Crystallography Open Database", "before_relaxation": {"space_group": "F-43m", "cell": {"a": 4.358}, "sites": [["Si", "4a", 0, 0, 0], ["C", "4c", 0.25, 0.25, 0.25]]}}, "measured": ["Measured at an unlisted temperature: a = 4.358 Å (Burdick and Owen, Journal of the American Chemical Society, 1918; COD 1011031). Cells that old were often given in kX units, and so may be 0.2% too short. The relaxed volume is 0.1% smaller."], "notes_on_the_results": {"notes": ["Relaxed SiC: space group F-43m, 2 atoms in the primitive cell, 10.34 Å³ per atom, 3.22 g/cm³", "Neighbours: Si has 4 C at 1.89 Å [SiC₄ tetrahedron]. C has 4 Si at 1.89 Å. The shortest Si–Si distance is 3.08 Å.", "Elemental C couldn't be calculated in AM05, so there is no formation energy.", "Magnetism: no moments survive from a start with parallel spins.", "Band gap (AM05): 1.23 eV, indirect, from Γ to X. The least direct gap is 4.44 eV, at X."]}, "run_times": {"this_calculation": ["VASP, AM05 single point, 2 runs (2 atoms): 6 s (10×10×10 k-mesh) and 7 s (6×6×6 k-mesh, spin-polarised, light settings) on 16 vCPUs (AMD EPYC).", "The learned potential PET-OMat, finite-difference Hessian to precondition DFT's relaxation (2 atoms): 8 s on 4 vCPUs (AMD EPYC).", "VASP, AM05 relaxation (2 atoms, 6×6×6 k-mesh, 3 steps): 10 s on 16 vCPUs (Intel Xeon).", "VASP, AM05 single point with band energies (2 atoms, 432 k-points, bands at 157 k-points): 14 s on 16 vCPUs (Intel Xeon).", "Together these used 10 vCPU-minutes."]}}